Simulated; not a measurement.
{"formula": "Li6Sr3Pb5", "space_group": "Immm", "property": "optical response and colour of a metal", "method": {"name": "r²SCAN", "program": "dft", "known_error": "In our tests on 21 metals, its reflectance near 633 nm missed the measured one by 4 percentage points in the median, but by 19 to 28 in copper, TiN and AuAl₂, and in an earlier test by 38 in VN."}, "notes": ["The spectrum is that of independent particles, without local fields or spin–orbit coupling. The free electrons' damping isn't calculated, but taken as 0.1 eV. The transitions between bands are smeared by 0.1 eV, and their lifetimes, which would smooth peaks and dips, are left out.", "A reflectance is a flat surface's at normal incidence, and the colour is that of its mirror reflection in daylight. They and ε are means over polarisations. The film is free-standing and has that mean ε, and the sunlight is AM1.5G. The sphere is far smaller than the wavelength, and a value for a range is a mean over photon energy. The dip is the lowest clear local minimum from 390 to 750 nm, and its place is only rough.", "The lowest plasmon is taken as the first energy at which ε₁ rises through zero with an ε₂ under 2, or under 5 if that zero is sharp. The strongest peak of energy loss can lie far higher. Over 8 eV ε₁ often grazes zero, so the plasmon can be many eV wide, and another zero could have counted. Its energy hasn't been tested against measurement."], "values": {"unscreened_plasma_energy_of_free_electrons_eV": 2.86, "least_unscreened_plasma_energy_over_polarisations_eV": 2.08, "polarisation_of_plasmon_and_onset": "along b", "lowest_plasmon_eV": 10.43, "interband_onset_eV": null, "reflectance_percent": {"450 nm": 48, "550 nm": 46, "633 nm": 45, "650 nm": 45}, "permittivity_at_633_nm": {"ε1": 5.2, "ε2": 16}, "dip_in_reflectance": {"wavelength_nm": 710, "reflectance_percent": 44}, "interband_ε2": {"0.5 eV": 31, "0.75 eV": 26, "1 eV": 19, "1.25 eV": 15, "1.5 eV": 14, "2 eV": 17, "3 eV": 12, "5 eV": 4.0}, "colour_CIELAB": {"L*": 74, "a*": -1, "b*": -2, "C*": 2}, "sunlight_absorbed_by_an_opaque_piece_percent": 51, "daylight_through_a_10_nm_film_percent": 27, "width_of_hyperbolic_range_eV": 0.0, "absorption_of_a_small_sphere_in_water_um2_per_um3": {"400 to 700 nm": 16, "700 to 1350 nm": 7.6}, "mean_interband_ε2_from_800_to_2500_nm": 21}, "structure": {"cell": {"a": 4.957, "b": 10.052, "c": 14.591}, "sites": [["Li", "4g", 0, 0.3295, 0], ["Li", "8l", 0, 0.2109, 0.3606], ["Sr", "2b", 0, 0.5, 0.5], ["Sr", "4j", 0.5, 0, 0.2921], ["Pb", "2c", 0.5, 0.5, 0], ["Pb", "8l", 0, 0.1479, 0.1519]], "relaxed_in": "r²SCAN", "starting_structure": "a calculated one from the Alexandria database"}, "ground_state": {"method": "r²SCAN", "program": "dft", "energy_above_hull_meV_per_atom": 26, "magnetic_order": "none"}, "notes_on_the_results": {"notes": ["The free electrons' plasma energy is 2.86 eV (3.1 along a, 3.2 along b and 2.1 along c). The plasmon is given for light polarised along b, where the crystal conducts best. That polarisation's ε₁ first rises through zero at 1.05 eV, but with an ε₂ of 17 that is too damped to count as a plasmon. The lowest zero that is sharp, or has little loss, is the plasmon at 10.43 eV.", "For light polarised along b, the ε₂ of the transitions between bands is already over 1 at 0.3 eV, the lowest energy that is looked at, so no onset is given. A clear window, in which it stays under 1 just above the plasmon, is looked for only where the plasmon lies under 5 eV.", "At 633 nm, by axis, ε is 3.0 + 10i along a, 7.3 + 23i along b and 5.2 + 16i along c. Depending on the polarisation, it reflects 38% along a, 52% along b and 45% along c, a contrast of 15 points by the unrounded values.", "The absorption of a small sphere of it in water has no strong, clear peak between 0.5 and 5 eV, but rises to 132 μm² per μm³ by 5 eV. The sphere's plasmon needs ε₁ near −3.5 and a small ε₂.", "From 2.17 eV to 3.43 eV, ε₁ is negative for one polarisation and positive for another, and that is the widest of several such stretches. But to count as hyperbolic it has to be larger in size than ε₂ in both, and no such range is 0.05 eV wide. Within that stretch it comes nearest at 2.45 eV, where ε is 4.3 + 12i along a, −7.9 + 22i along b and 4.1 + 16i along c.", "The remaining notes are on the crystal's structure and ground state.", "Spin–orbit coupling takes the ground state's density of states at the Fermi level from 0.32 to 0.23 per eV per atom."]}, "run_times": {"this_property": ["r²SCAN single point with independent-particle optics (14 atoms, 189 k-points, 175 bands, k·p interpolation between the k-points): 1.8 min on 4 vCPUs (AMD EPYC)."]}}